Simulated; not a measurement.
{"material": "amorphous SiO₂/largely crystalline HfO₂ with an oxide layer of 75% Ce and 25% Dy", "family": "dipole layers between amorphous silica and largely crystalline hafnia", "design": {"dopant": "Ce", "codopant": "Dy", "share": 25}, "added_cations_1e14_per_cm2": {"Ce": 5.44, "Dy": 1.81}, "method": "Learned potentials made this structure. NEP89 quenched the two films, and PET-MAD relaxed them, and then, with every mass set to 25 u, melted the middle of the stack at 5000 K, held it at 3200 K for 4.5 ps, cooled it to 1400 K in 9 ps and then to 100 K, and relaxed it. r²SCAN in our DFT code at 500 eV (PAW, Γ point, dipole correction) then relaxed it for up to 12 steps, towards 0.12 eV/Å. Atoms tagged 0 stayed where the potentials put them, and those tagged 2 moved as one body. The undoped stacks' and crystalline oxides' values were calculated beforehand in our DFT code, with the same PAW files. A threshold shift is the vacuum step of a blank, which is the same stack with a layer of HfO₂, less this stack's. The learned potential is poor for open 4f shells, so it melted Y in place of Dy, and only the DFT relaxation tells the two apart. There Dy is trivalent, with its 4f electrons held in the core, so their levels are left out of the gap.", "check_against_measurements": "This method missed its check: for six elements, differences between mean shifts were 0.32 V off, where 0.25 was allowed and predicting no change gives 0.44. That supports a large change's direction, and not its size. The other quantities are unchecked. No measured shift was compared for Ce. Measured with Dy alone, in other stacks: about −0.25 V from a 1 nm cap, of which an unknown share reached the interface (Van Elshocht et al., Journal of Vacuum Science and Technology B 27, 209, 2009).", "limits": "There is no silicon channel, gate metal or fixed charge, and the layer was put at the interface by hand. The potentials have no explicit long-range electrostatics. PET-MAD's energies favour large dipoles more than r²SCAN's do, so it probably exaggerates differences between layers. The slab's free faces can set its gap. The melt's height is fixed by an assumed volume for each oxide, which the added thickness mostly repeats.", "note": "This is one small glass. Its step scatters from glass to glass by 0.6 to 1.2 V, depending on the layer, so only the mean of many is a prediction. A state's shares are as our DFT code divides it among the atoms, and another division would give other shares.", "caution": "Some of these results are doubtful; see the notes after them.", "zero_of_the_shifts": "The blank only adds HfO₂ to HfO₂, which should shift nothing, yet its vacuum step lies 0.26 ± 0.05 V from that of the stack with no layer, for an unknown cause. So the zero of these shifts is unsure by about that much, and those from the blank were mostly more negative than the measured ones.", "threshold_shift_of_all_cells_V": {"mean": -0.391, "standard_error": 0.057, "cells": 126, "mean_from_the_stack_with_no_layer": -0.13}, "r2SCAN": {"vacuum_step_hafnia_less_silica_eV": -2.129, "slab_gap_eV": 1.627, "highest_filled_state_shares": {"O": 0.92, "Si": 0.02, "Hf": 0.01, "Ce": 0.05, "Dy": 0.0}, "lowest_empty_state_shares": {"O": 0.04, "Si": 0.0, "Hf": 0.0, "Ce": 0.95, "Dy": 0.0}, "threshold_shift_V": 0.268, "largest_force_left_eV_per_angstrom": 0.101, "dopants": {"Ce": {"effective_coordination_number": 5.42, "oxygen_bond_angstrom": 2.258, "share_of_its_oxygens_on_Si": 0.46, "share_of_its_oxygens_on_Hf": 0.38}, "Dy": {"effective_coordination_number": 5.87, "oxygen_bond_angstrom": 2.246, "share_of_its_oxygens_on_Si": 0.33, "share_of_its_oxygens_on_Hf": 0.58}}, "Si_O_Si_bridges": 41, "oxygens_on_one_Si": 14, "O_O_bonds": 0}, "structure_from_the_learned_potentials": {"cell_angstrom": [10.5, 10.5, 29.0], "elements": "O O O O Si O Si O O O O O Si O O Si Si Si O Si Si O O O Si O Si O O Si O O O Si O O O O O Si Si O O Si O O O O O Si Si O O O O O O Si Si O Si O O O Si Si O O Si O O Si O Hf Hf O O O O O O O O O O O O Hf O O Hf Hf O O O Hf Hf O O Hf O Hf Hf O Hf Hf Hf Hf O O Hf O Hf O O O O O O O O O O Hf O O O O Hf Hf Hf Hf O O O O Hf O Hf O O Hf O O O O Ce O O Ce O O Dy Ce O O Ce Dy O O O O O Ce Ce O O", "tags": "01001111001000010100011011110001001000001110110010001011111100011010110121211222221112211222122211121112112111222212111121112122211212222221211111111111111111111111111", "positions_angstrom": [[7.958, 3.794, 7.461], [6.182, 8.769, 9.914], [5.118, 6.359, 5.161], [9.864, 5.05, 5.91], [2.905, 9.678, 9.371], [0.896, 2.865, 9.654], [3.752, 4.926, 10.149], [5.221, 1.331, 10.693], [9.252, 0.925, 7.612], [0.346, 1.408, 5.479], [3.481, 4.136, 11.534], [6.62, 9.999, 7.475], [1.799, 3.466, 8.423], [5.679, 4.941, 7.25], [5.818, 0.955, 5.302], [0.776, 4.181, 15.103], [1.825, 1.175, 6.157], [6.443, 8.74, 11.548], [1.164, 7.209, 6.368], [4.845, 2.131, 5.853], [5.746, 4.946, 5.617], [6.582, 3.218, 9.477], [7.456, 2.186, 11.72], [1.703, 10.051, 6.162], [0.919, 1.355, 10.311], [2.822, 6.257, 10.059], [6.713, 5.919, 10.736], [7.24, 4.776, 11.772], [5.318, 7.782, 7.49], [0.31, 5.913, 6.942], [3.46, 8.271, 5.816], [7.214, 0.786, 16.354], [8.858, 8.914, 8.641], [5.643, 9.071, 8.424], [2.877, 8.803, 10.727], [2.117, 8.838, 8.241], [7.311, 4.863, 5.152], [4.976, 3.59, 5.101], [1.847, 2.175, 7.445], [2.095, 8.552, 6.643], [9.05, 7.373, 9.228], [10.474, 9.346, 12.838], [7.609, 0.691, 9.599], [9.296, 1.217, 5.983], [5.299, 5.463, 10.061], [3.284, 3.908, 8.953], [4.357, 10.012, 8.742], [9.771, 6.56, 7.967], [7.747, 6.4, 9.551], [6.4, 3.652, 7.934], [5.002, 7.804, 5.89], [8.697, 2.614, 5.407], [9.7, 7.658, 10.706], [8.28, 0.032, 5.433], [10.17, 0.396, 9.946], [6.565, 7.133, 11.788], [3.937, 7.011, 12.353], [8.936, 0.042, 8.935], [6.716, 1.813, 10.324], [1.867, 4.591, 14.008], [6.719, 10.214, 5.838], [3.318, 1.574, 5.579], [5.481, 2.404, 7.363], [7.958, 9.279, 11.851], [9.327, 8.422, 12.145], [8.514, 4.124, 5.964], [0.325, 7.913, 16.261], [6.064, 8.851, 5.213], [6.93, 3.41, 12.634], [9.103, 7.347, 13.387], [1.253, 4.799, 7.674], [2.715, 7.292, 11.313], [6.359, 2.523, 22.076], [8.664, 9.357, 19.782], [7.824, 2.521, 23.468], [5.171, 2.541, 18.139], [10.077, 5.311, 15.005], [1.106, 6.024, 22.079], [1.106, 9.528, 22.075], [1.109, 2.527, 22.085], [9.082, 9.537, 21.878], [3.87, 7.777, 23.834], [7.375, 4.46, 16.478], [1.452, 4.265, 16.588], [3.06, 6.821, 14.778], [6.676, 4.269, 23.898], [3.833, 9.538, 21.879], [4.178, 8.378, 14.04], [4.548, 7.797, 20.165], [3.868, 4.275, 23.845], [5.246, 7.772, 22.369], [7.828, 6.02, 23.467], [5.835, 6.023, 14.38], [1.431, 7.776, 23.888], [9.084, 2.524, 21.886], [5.24, 0.774, 22.368], [0.969, 4.455, 18.465], [5.098, 0.792, 20.253], [7.848, 3.556, 13.957], [10.49, 0.777, 22.37], [0.102, 2.702, 14.927], [8.89, 6.065, 19.859], [3.756, 9.695, 19.701], [6.681, 7.772, 23.894], [3.915, 5.949, 19.653], [6.471, 0.771, 18.271], [7.828, 9.525, 23.464], [3.956, 2.529, 19.78], [7.754, 4.434, 19.653], [10.426, 2.646, 18.234], [2.578, 6.024, 23.464], [6.356, 9.523, 22.079], [2.577, 2.525, 23.473], [9.116, 4.276, 23.842], [9.935, 9.42, 18.231], [1.424, 0.774, 23.897], [5.099, 4.314, 20.202], [10.269, 4.264, 20.271], [5.349, 6.065, 18.124], [7.436, 9.434, 18.023], [9.115, 0.773, 23.843], [2.106, 9.127, 18.725], [2.659, 4.026, 19.468], [0.74, 7.74, 18.219], [6.673, 0.774, 23.894], [2.177, 6.352, 18.705], [3.866, 0.777, 23.841], [1.428, 4.278, 23.899], [10.493, 7.776, 22.366], [9.044, 2.479, 19.742], [6.035, 8.001, 17.381], [10.492, 4.273, 22.374], [10.256, 7.776, 20.205], [9.083, 6.026, 21.882], [9.12, 7.778, 23.835], [3.836, 6.021, 21.882], [2.577, 9.528, 23.463], [3.833, 2.529, 21.887], [5.24, 4.27, 22.373], [7.748, 2.478, 18.128], [6.357, 6.02, 22.082], [6.443, 4.176, 18.174], [7.648, 7.591, 19.739], [5.376, 3.242, 13.076], [5.36, 9.348, 12.576], [7.669, 7.578, 16.243], [8.499, 2.394, 15.732], [0.479, 0.188, 16.156], [10.259, 0.822, 20.222], [1.016, 7.197, 14.235], [5.115, 8.515, 15.781], [2.292, 0.629, 9.752], [0.92, 0.605, 18.273], [3.699, 1.856, 12.083], [1.239, 1.476, 11.886], [4.986, 9.719, 18.161], [0.891, 0.568, 14.019], [3.944, 5.094, 13.571], [7.751, 0.704, 19.857], [2.979, 1.527, 13.879], [2.424, 9.262, 14.066], [1.378, 7.02, 12.161], [2.723, 1.052, 19.353], [7.795, 5.89, 14.637], [8.954, 9.47, 16.066], [9.045, 0.528, 14.59], [10.074, 5.976, 18.234]]}, "structure_after_r2SCAN": {"cell_angstrom": [10.5, 10.5, 29.0], "elements": "O O O O Si O Si O O O O O Si O O Si Si Si O Si Si O O O Si O Si O O Si O O O Si O O O O O Si Si O O Si O O O O O Si Si O O O O O O Si Si O Si O O O Si Si O O Si O O Si O Hf Hf O O O O O O O O O O O O Hf O O Hf Hf O O O Hf Hf O O Hf O Hf Hf O Hf Hf Hf Hf O O Hf O Hf O O O O O O O O O O Hf O O O O Hf Hf Hf Hf O O O O Hf O Hf O O Hf O O O O Ce O O Ce O O Dy Ce O O Ce Dy O O O O O Ce Ce O O", "tags": "01001111001000010100011011110001001000001110110010001011111100011010110121211222221112211222122211121112112111222212111121112122211212222221211111111111111111111111111", "positions_angstrom": [[7.958, 3.794, 7.461], [6.196, 8.759, 9.903], [5.118, 6.359, 5.161], [9.864, 5.05, 5.91], [2.908, 9.691, 9.354], [0.884, 2.879, 9.643], [3.797, 4.958, 10.076], [5.272, 1.278, 10.692], [9.252, 0.925, 7.612], [0.346, 1.408, 5.479], [3.538, 4.195, 11.475], [6.62, 9.999, 7.475], [1.799, 3.466, 8.423], [5.679, 4.941, 7.25], [5.818, 0.955, 5.302], [0.88, 4.182, 14.919], [1.825, 1.175, 6.157], [6.511, 8.735, 11.518], [1.164, 7.209, 6.368], [4.845, 2.131, 5.853], [5.746, 4.946, 5.617], [6.574, 3.204, 9.475], [7.52, 2.177, 11.67], [1.703, 10.051, 6.162], [0.928, 1.364, 10.278], [2.903, 6.306, 9.956], [6.753, 5.93, 10.685], [7.297, 4.782, 11.704], [5.318, 7.782, 7.49], [0.31, 5.913, 6.942], [3.46, 8.271, 5.816], [7.348, 0.837, 16.191], [8.858, 8.914, 8.641], [5.643, 9.071, 8.424], [2.916, 8.839, 10.72], [2.117, 8.838, 8.241], [7.311, 4.863, 5.152], [4.976, 3.59, 5.101], [1.847, 2.175, 7.445], [2.095, 8.552, 6.643], [9.06, 7.376, 9.204], [10.585, 9.36, 12.708], [7.621, 0.67, 9.577], [9.296, 1.217, 5.983], [5.349, 5.471, 10.006], [3.297, 3.896, 8.936], [4.357, 10.012, 8.742], [9.771, 6.56, 7.967], [7.759, 6.406, 9.495], [6.4, 3.652, 7.934], [5.002, 7.804, 5.89], [8.697, 2.614, 5.407], [9.718, 7.634, 10.678], [8.28, 0.032, 5.433], [10.187, 0.394, 9.937], [6.651, 7.129, 11.761], [3.976, 6.998, 12.286], [8.95, 0.036, 8.925], [6.745, 1.794, 10.295], [1.933, 4.621, 13.805], [6.719, 10.214, 5.838], [3.318, 1.574, 5.579], [5.481, 2.404, 7.363], [8.024, 9.302, 11.784], [9.396, 8.452, 12.084], [8.514, 4.124, 5.964], [0.412, 7.984, 16.088], [6.064, 8.851, 5.213], [6.991, 3.416, 12.551], [9.173, 7.443, 13.378], [1.253, 4.799, 7.674], [2.771, 7.304, 11.237], [6.564, 2.59, 21.872], [8.84, 9.41, 19.596], [8.029, 2.588, 23.264], [5.336, 2.594, 17.942], [10.165, 5.291, 14.873], [1.311, 6.09, 21.875], [1.312, 9.595, 21.871], [1.314, 2.594, 21.881], [9.287, 9.604, 21.674], [4.076, 7.844, 23.63], [7.507, 4.495, 16.318], [1.609, 4.273, 16.382], [3.149, 6.788, 14.744], [6.882, 4.336, 23.694], [4.039, 9.605, 21.675], [4.282, 8.334, 14.0], [4.748, 7.857, 19.94], [4.074, 4.342, 23.641], [5.452, 7.839, 22.165], [8.034, 6.087, 23.263], [5.885, 6.115, 14.289], [1.637, 7.843, 23.684], [9.29, 2.591, 21.682], [5.446, 0.841, 22.164], [1.161, 4.518, 18.261], [5.296, 0.866, 20.058], [7.921, 3.58, 13.861], [10.696, 0.843, 22.166], [0.236, 2.7, 14.74], [9.095, 6.116, 19.656], [3.927, 9.764, 19.508], [6.887, 7.838, 23.69], [4.091, 5.999, 19.45], [6.637, 0.826, 18.111], [8.034, 9.592, 23.26], [4.134, 2.587, 19.581], [7.958, 4.49, 19.47], [10.599, 2.707, 18.049], [2.784, 6.09, 23.26], [6.561, 9.59, 21.875], [2.782, 2.592, 23.269], [9.321, 4.342, 23.638], [10.104, 9.471, 18.062], [1.63, 0.84, 23.693], [5.295, 4.365, 20.007], [10.481, 4.335, 20.072], [5.513, 6.084, 17.948], [7.603, 9.493, 17.863], [9.321, 0.84, 23.639], [2.282, 9.186, 18.533], [2.857, 4.095, 19.257], [0.916, 7.804, 18.027], [6.878, 0.841, 23.69], [2.359, 6.41, 18.49], [4.072, 0.843, 23.637], [1.633, 4.344, 23.695], [10.699, 7.843, 22.162], [9.232, 2.543, 19.544], [6.186, 8.035, 17.297], [10.698, 4.34, 22.17], [10.45, 7.827, 20.007], [9.288, 6.093, 21.678], [9.326, 7.844, 23.631], [4.041, 6.088, 21.678], [2.783, 9.595, 23.259], [4.039, 2.595, 21.683], [5.446, 4.337, 22.169], [7.914, 2.526, 17.965], [6.563, 6.086, 21.878], [6.608, 4.215, 18.019], [7.832, 7.623, 19.519], [5.443, 3.266, 12.999], [5.459, 9.313, 12.582], [7.776, 7.585, 16.138], [8.653, 2.411, 15.573], [0.558, 0.255, 16.028], [10.458, 0.881, 20.03], [1.121, 7.155, 14.104], [5.23, 8.53, 15.726], [2.296, 0.646, 9.711], [1.093, 0.66, 18.098], [3.736, 1.94, 11.979], [1.276, 1.532, 11.842], [5.155, 9.802, 17.994], [1.037, 0.537, 13.896], [4.043, 5.103, 13.507], [7.95, 0.759, 19.684], [3.078, 1.532, 13.79], [2.537, 9.229, 13.988], [1.409, 7.004, 12.023], [2.91, 1.108, 19.167], [7.87, 5.922, 14.508], [9.067, 9.467, 15.904], [9.154, 0.516, 14.449], [10.266, 6.029, 18.031]]}, "notes_on_the_results": {"known_limit": "Where our DFT code holds a lanthanide's 4f shell in the core, it uses pslibrary's PAW files with an added f projector. That projector was set by agreement with VASP, so a repeat in VASP isn't wholly independent. "}, "run_times": ["melt and quench of 2 cells with the learned potential PET-MAD, 64 runs (167 atoms): 2,269 to 6,037 s each on 4 vCPUs (AMD EPYC, Intel Xeon).", "r²SCAN relaxation in our DFT code, 127 runs (167 atoms): 453 to 4,989 s each on 16 vCPUs (AMD EPYC, Intel Xeon).", "HSE06 single point in our DFT code, 4 runs (167 atoms): 740 to 1,771 s each on 16 vCPUs (Intel Xeon).", "r²SCAN relaxation in our DFT code, with no result as it passed its time limit: 21,604 s on 16 vCPUs (Intel Xeon)."]}